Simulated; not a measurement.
{"material": "AuGa₂ on Ge(110)", "family": "metallic compounds on silicon and germanium", "design": {"semiconductor": "Ge", "face": "(110)", "contact": "AuGa2"}, "name": "AuGa₂ on Ge(110)", "semiconductor": "Ge", "semiconductor_face": "(110)", "contact": "AuGa2", "contact_structure": "fluorite type", "contact_space_group": "Fm-3m", "spin": "none, so any magnetic order is left out", "terminating_element": null, "segregated_element": null, "method": "Periodic cells of alternating semiconductor and contact, each with two interfaces and its own orientation of the contact, which takes the strain. The learned potential PET-MAD chose each cell's endings and arrangement. Our DFT code then relaxed all but the semiconductor's middle in r²SCAN (PAW, 480 eV). A barrier joins r²SCAN's Fermi level to the bulk's HSE06 band edges through the electrostatic potential in that middle, with spin–orbit coupling in the valence edge. It and the interface energy are means of the cell's two interfaces. The interface energy is against the bulk semiconductor and the strained contact, whose strain energy is the learned potential's, at the chemical potentials given, which are in the middle of any range that is left free, and against the pure element for any added atoms. That with no reservoir has each cell at the potentials that favour it least, of those that the two crystals allow. A relaxation has settled once its forces are under 0.12 eV/Å and the next step promises under 0.03 eV, or once they are under 0.35 eV/Å and two steps have gained under 0.03 eV.", "check_against_measurements": {"summary": "This method failed its comparison with measurements on such contacts. Against published barriers of 12 compound contacts on Si and Ge, half of them sputtered nitrides and most with one reading, it was 0.30 eV off (root mean square). The difference between two contacts was 0.36 eV off, which is worse than the 0.26 eV of predicting none, and had the right sign in only 7 of 18 pairs that differ by 0.2 eV or more. Three of the nitrides, including the worst miss, had an amorphous layer at the interface, which the calculation lacks, but it fails without them too. SiGe and interface energies are unchecked. So these values are this method's, and aren't known to be a real contact's.", "properties": {}}, "known_limit": "In the comparison with measurements, six of the seven contacts on Ge whose electron barriers were calculated under 0.35 eV measure 0.49 to 0.60 eV. So a low calculated electron barrier on Ge, or a high one for holes, is probably not a real contact's.", "notes": ["every interface is clean and at 0 K; the search lets the outer 3 to 4 Å of each crystal mix, which for a reactive metal can take up most or all of the contact, as that may be only 11 Å thick", "the search is short and can miss the lowest arrangement, and the barriers have no image lowering or band bending", "the k-mesh is shifted to leave out the zone's centre, so states at a band's very edge aren't sampled; a negative barrier means that the Fermi level lies in the band, and its size is rough", "VASP supplied the band edges' small steps from the k-mesh to the true extrema, and the spin–orbit shift"], "caution": "Some of these results are doubtful; see the notes after them.", "electron_barrier_eV": 0.71, "hole_barrier_eV": -0.06, "hse06_band_gap_eV": 0.65, "interface_energy_J_per_m2": 0.54, "interface_energy_with_no_reservoir_J_per_m2": 0.63, "values_are": "means over the cells", "cells_without_a_result": 0, "barrier_standard_error_eV": 0.1, "barrier_standard_error_is": "from the 0.14 eV by which such a contact's cells usually scatter", "chemical_potentials_against_the_elements_eV": {"Ge": 0.0, "Au": -0.34, "Ga": -0.17}, "cells": [{"contact_face": "(100)", "contact_strains_percent": [4.0, -1.9], "area_angstrom2": 113.9, "formula": "Au24Ga53Ge140", "electron_barrier_eV": 0.71, "hole_barrier_eV": -0.06, "interface_energy_J_per_m2": 0.7, "k_mesh": [4, 2, 1], "largest_force_eV_per_angstrom": 0.065, "relaxation_settled": true, "thickest_mixed_layer_angstrom": 0.0, "contact_atoms": 77, "contact_atoms_over_3.6_angstrom_from_the_semiconductors": 56, "structure_from_the_learned_potential": {"lattice_angstrom": [[-8.027, 5.676, 0.0], [-4.013, -11.351, 0.0], [1.114, -5.69, 41.547]], "species": ["Ga", "Ga", "Ga", "Ga", "Ga", "Ga", "Ga", "Ga", "Ga", "Ga", "Ga", "Ga", "Ga", "Au", "Au", "Au", "Au", "Au", "Au", "Ga", "Ga", "Ga", "Ga", "Ga", "Ga", "Ga", "Ga", "Ge", "Ge", "Ge", "Ge", "Ge", "Ge", "Ge", "Ge", "Ge", "Ge", "Ge", "Ge", "Ge", "Ge", "Ge", "Ge", "Ge", "Ge", "Ge", "Ge", "Ge", "Ge", "Ge", "Ge", "Ge", "Ge", "Ge", "Ge", "Ge", "Ge", "Ge", "Ge", "Ge", "Ge", "Ge", "Ge", "Ge", "Ge", "Ge", "Ge", "Ge", "Ge", "Ge", "Ge", "Ge", "Ge", "Ge", "Ge", "Ge", "Ge", "Ge", "Ge", "Ge", "Ge", "Ge", "Ge", "Ge", "Ge", "Ge", "Ge", "Ge", "Ge", "Ge", "Ge", "Ge", "Ge", "Ge", "Ge", "Ge", "Ge", "Ge", "Ge", "Ge", "Ge", "Ge", "Ge", "Ge", "Ge", "Ge", "Ge", "Ge", "Ge", "Ge", "Ge", "Ge", "Ge", "Ge", "Ge", "Ge", "Ge", "Ge", "Ge", "Ge", "Ge", "Ge", "Ge", "Ge", "Ge", "Ge", "Ge", "Ge", "Ge", "Ge", "Ge", "Ge", "Ge", "Ge", "Ge", "Ge", "Ge", "Ge", "Ge", "Ge", "Ge", "Ge", "Ge", "Ge", "Ge", "Ge", "Ge", "Ge", "Ge", "Ge", "Ge", "Ge", "Ge", "Ge", "Ge", "Ge", "Ge", "Ge", "Ge", "Ge", "Ge", "Ge", "Ge", "Ge", "Ge", "Ge", "Ge", "Ga", "Ga", "Ga", "Ga", "Ga", "Ga", "Ga", "Ga", "Au", "Au", "Au", "Au", "Au", "Au", "Ga", "Ga", "Ga", "Ga", "Ga", "Ga", "Ga", "Ga", "Ga", "Ga", "Ga", "Ga", "Au", "Au", "Au", "Au", "Au", "Au", "Ga", "Ga", "Ga", "Ga", "Ga", "Ga", "Ga", "Ga", "Ga", "Ga", "Ga", "Ga", "Au", "Au", "Au", "Au", "Au", "Au"], "cartesian_positions_angstrom": [[-8.155, 2.609, -16.953], [-7.178, -4.0, -17.101], [-11.104, -5.956, -17.11], [-8.117, -6.865, -16.956], [-10.15, -3.075, -16.926], [-3.991, -4.891, -16.749], [-2.254, 0.659, -16.787], [-5.014, 1.568, -16.765], [-9.22, -0.068, -16.726], [-5.137, -7.83, -16.866], [-5.885, -1.103, -16.524], [-3.094, -2.122, -16.466], [-8.065, 2.479, -14.302], [-8.098, -2.111, -15.65], [-6.079, 3.585, -15.543], [-6.155, -5.88, -15.594], [-4.098, -9.774, -15.59], [-3.95, -0.206, -14.827], [-2.328, -4.106, -14.816], [-8.484, -6.117, -14.159], [-9.707, -3.752, -14.197], [-6.946, -3.92, -14.158], [-11.239, -5.916, -14.052], [-5.749, 1.364, -13.94], [-7.943, -0.129, -14.061], [-2.007, 1.224, -13.982], [-4.217, -5.567, -14.002], [-4.014, -1.348, -12.467], [-2.038, -2.909, -12.351], [-6.052, -2.801, -12.136], [-7.97, 4.216, -12.035], [-6.012, -8.567, -12.057], [-4.065, -7.059, -12.051], [-8.023, -7.163, -12.003], [-10.037, -2.719, -12.016], [-5.957, 2.728, -11.882], [-8.029, -1.321, -11.928], [-3.995, -0.097, -10.195], [-2.014, -4.214, -10.164], [-6.011, -4.201, -10.085], [-8.033, 5.668, -10.023], [-2.025, 1.39, -10.044], [-4.025, -5.649, -10.049], [-10.043, -4.243, -10.075], [-8.009, -5.649, -10.066], [-5.976, 1.344, -9.92], [-8.035, 0.05, -9.95], [-2.016, -2.856, -8.077], [-4.001, -1.409, -8.081], [-6.026, -8.522, -8.038], [-6.016, -2.827, -8.038], [-4.017, -7.084, -8.038], [-10.047, -2.852, -8.036], [-8.024, 4.24, -8.024], [-8.01, -7.065, -8.041], [-5.988, 2.849, -7.999], [-8.046, -1.427, -8.006], [-6.02, -4.257, -6.02], [-6.02, 1.419, -6.02], [-2.007, -4.257, -6.02], [-2.007, 1.419, -6.02], [-10.033, -4.257, -6.02], [-4.013, 0.0, -6.02], [-8.027, -5.676, -6.02], [0.0, 0.0, -6.02], [-4.013, -5.676, -6.02], [-8.027, 0.0, -6.02], [-4.013, -1.419, -4.013], [-8.027, -7.095, -4.013], [-8.027, 4.257, -4.013], [-4.013, -7.095, -4.013], [-8.027, -1.419, -4.013], [-6.02, -8.514, -4.013], [-6.02, -2.838, -4.013], [-10.033, -2.838, -4.013], [-2.007, -2.838, -4.013], [-6.02, 2.838, -4.013], [-2.007, 1.419, -2.007], [-6.02, -4.257, -2.007], [-10.033, -4.257, -2.007], [-2.007, -4.257, -2.007], [-6.02, 1.419, -2.007], [-4.013, -5.676, -2.007], [-4.013, 0.0, -2.007], [-8.027, 0.0, -2.007], [0.0, 0.0, -2.007], [-8.027, -5.676, -2.007], [-4.013, -7.095, 0.0], [-4.013, -1.419, 0.0], [-8.027, -1.419, 0.0], [-8.027, 4.257, 0.0], [-8.027, -7.095, 0.0], [-2.007, -2.838, 0.0], [-6.02, -8.514, 0.0], [-6.02, 2.838, 0.0], [-10.033, -2.838, 0.0], [-6.02, -2.838, 0.0], [-2.007, -4.257, 2.007], [-2.007, 1.419, 2.007], [-6.02, 1.419, 2.007], [-10.033, -4.257, 2.007], [-6.02, -4.257, 2.007], [0.0, 0.0, 2.007], [-4.013, -5.676, 2.007], [-8.027, -5.676, 2.007], [-8.027, 0.0, 2.007], [-4.013, 0.0, 2.007], [-8.027, 4.257, 4.013], [-4.013, -7.095, 4.013], [-8.027, -7.095, 4.013], [-8.027, -1.419, 4.013], [-4.013, -1.419, 4.013], [-10.033, -2.838, 4.013], [-2.007, -2.838, 4.013], [-6.02, -2.838, 4.013], [-6.02, 2.838, 4.013], [-6.02, -8.514, 4.013], [-10.033, -4.257, 6.02], [-2.007, -4.257, 6.02], [-6.02, -4.257, 6.02], [-6.02, 1.419, 6.02], [-2.007, 1.419, 6.02], [-8.027, 0.0, 6.02], [0.0, 0.0, 6.02], [-4.013, 0.0, 6.02], [-8.027, -5.676, 6.02], [-4.013, -5.676, 6.02], [-4.008, -1.427, 8.016], [-8.038, -7.104, 8.024], [-6.032, -2.832, 8.016], [-8.031, 4.254, 8.031], [-6.016, -8.506, 8.025], [-10.036, -2.836, 8.031], [-4.011, -7.08, 8.041], [-6.029, 2.821, 8.042], [-8.034, -1.4, 8.063], [-2.005, -2.857, 8.063], [-3.987, -0.008, 10.013], [-6.056, -4.253, 10.012], [-8.05, -5.696, 10.036], [-6.008, -9.916, 10.036], [-8.029, 5.662, 10.046], [-10.042, -4.246, 10.046], [-4.028, -5.656, 10.057], [-6.016, 1.395, 10.057], [-8.041, -0.008, 10.118], [-2.006, -4.25, 10.118], [-3.994, -1.486, 11.961], [-6.058, -2.778, 11.962], [-8.034, 4.211, 12.046], [-10.043, -2.798, 12.049], [-8.052, -7.111, 12.06], [-6.014, -8.504, 12.061], [-4.021, -7.046, 12.09], [-6.031, 2.781, 12.09], [-8.048, -1.344, 12.208], [-2.003, -2.916, 12.208], [-6.057, -4.147, 13.944], [-4.001, -0.122, 13.946], [-8.024, -5.588, 13.984], [-2.029, 1.315, 13.983], [-10.063, -4.233, 14.032], [-8.017, 5.636, 14.033], [-4.059, -5.592, 14.098], [-5.996, 1.327, 14.098], [-2.008, -4.184, 14.432], [-8.051, -0.077, 14.433], [-8.068, 4.083, 15.945], [-10.021, -2.688, 15.95], [-4.012, -1.439, 16.028], [-6.067, -2.831, 16.026], [-4.879, -6.754, 16.099], [-5.162, 2.469, 16.105], [-6.381, -8.964, 16.141], [-7.69, -6.668, 16.138], [-1.999, -3.013, 16.749], [-8.075, -1.248, 16.744], [-3.974, -8.676, 17.509], [-6.08, 4.394, 17.496], [-3.963, 0.696, 17.565], [-6.104, -4.986, 17.54], [-9.047, 0.704, 18.311], [-3.887, -3.978, 18.386], [-6.188, -0.313, 18.404], [-11.035, -4.979, 18.781], [-2.923, -1.341, 18.686], [-7.167, -2.956, 18.66], [-9.858, -2.043, 18.681], [-8.224, 3.441, 18.671], [-5.938, -9.713, 18.845], [-8.128, -5.939, 18.854], [-4.995, 2.554, 18.997], [-5.07, -6.827, 19.007], [-2.948, -5.839, 20.096], [-9.041, -3.96, 20.271], [-7.023, -7.81, 20.401], [-0.994, -0.342, 20.272], [-7.137, 1.576, 20.114], [-5.073, -2.177, 20.084], [-9.039, 0.661, 21.617], [-7.035, -3.104, 21.701], [-4.918, -6.851, 21.796], [-11.052, -4.942, 21.683], [-5.151, 2.61, 21.717], [-3.058, -1.298, 21.608], [-8.005, -5.854, 21.83], [-5.9, -9.728, 21.74], [-8.014, 3.472, 21.802], [-6.108, -0.304, 21.587], [-4.054, -4.04, 21.643], [-10.079, -2.063, 21.763], [-3.901, -8.698, 23.326], [-10.033, -6.793, 23.228], [-4.035, 0.67, 23.015], [-2.047, -3.17, 23.168], [-8.129, -1.199, 23.247], [-5.94, -5.021, 23.299]]}, "structure_relaxed_in_r2scan": {"lattice_angstrom": [[-8.027, 5.676, 0.0], [-4.013, -11.351, 0.0], [1.083, -5.73, 41.511]], "species": ["Ga", "Ga", "Ga", "Ga", "Ga", "Ga", "Ga", "Ga", "Ga", "Ga", "Ga", "Ga", "Ga", "Au", "Au", "Au", "Au", "Au", "Au", "Ga", "Ga", "Ga", "Ga", "Ga", "Ga", "Ga", "Ga", "Ge", "Ge", "Ge", "Ge", "Ge", "Ge", "Ge", "Ge", "Ge", "Ge", "Ge", "Ge", "Ge", "Ge", "Ge", "Ge", "Ge", "Ge", "Ge", "Ge", "Ge", "Ge", "Ge", "Ge", "Ge", "Ge", "Ge", "Ge", "Ge", "Ge", "Ge", "Ge", "Ge", "Ge", "Ge", "Ge", "Ge", "Ge", "Ge", "Ge", "Ge", "Ge", "Ge", "Ge", "Ge", "Ge", "Ge", "Ge", "Ge", "Ge", "Ge", "Ge", "Ge", "Ge", "Ge", "Ge", "Ge", "Ge", "Ge", "Ge", "Ge", "Ge", "Ge", "Ge", "Ge", "Ge", "Ge", "Ge", "Ge", "Ge", "Ge", "Ge", "Ge", "Ge", "Ge", "Ge", "Ge", "Ge", "Ge", "Ge", "Ge", "Ge", "Ge", "Ge", "Ge", "Ge", "Ge", "Ge", "Ge", "Ge", "Ge", "Ge", "Ge", "Ge", "Ge", "Ge", "Ge", "Ge", "Ge", "Ge", "Ge", "Ge", "Ge", "Ge", "Ge", "Ge", "Ge", "Ge", "Ge", "Ge", "Ge", "Ge", "Ge", "Ge", "Ge", "Ge", "Ge", "Ge", "Ge", "Ge", "Ge", "Ge", "Ge", "Ge", "Ge", "Ge", "Ge", "Ge", "Ge", "Ge", "Ge", "Ge", "Ge", "Ge", "Ge", "Ge", "Ge", "Ge", "Ge", "Ge", "Ga", "Ga", "Ga", "Ga", "Ga", "Ga", "Ga", "Ga", "Au", "Au", "Au", "Au", "Au", "Au", "Ga", "Ga", "Ga", "Ga", "Ga", "Ga", "Ga", "Ga", "Ga", "Ga", "Ga", "Ga", "Au", "Au", "Au", "Au", "Au", "Au", "Ga", "Ga", "Ga", "Ga", "Ga", "Ga", "Ga", "Ga", "Ga", "Ga", "Ga", "Ga", "Au", "Au", "Au", "Au", "Au", "Au"], "cartesian_positions_angstrom": [[-8.292, 2.563, -16.89], [-7.166, -4.022, -17.097], [-11.128, -5.928, -17.066], [-8.136, -6.863, -16.941], [-10.147, -3.063, -16.911], [-3.988, -4.886, -16.696], [-2.264, 0.663, -16.706], [-4.998, 1.534, -16.72], [-9.191, -0.063, -16.71], [-5.122, -7.826, -16.856], [-5.848, -1.102, -16.523], [-3.103, -2.129, -16.416], [-8.046, 2.502, -14.245], [-8.062, -2.108, -15.644], [-6.102, 3.577, -15.582], [-6.175, -5.909, -15.57], [-4.084, -9.728, -15.53], [-3.97, -0.207, -14.783], [-2.279, -4.156, -14.785], [-8.487, -6.094, -14.144], [-9.712, -3.761, -14.196], [-6.956, -3.932, -14.128], [-11.216, -5.914, -14.021], [-5.745, 1.372, -13.904], [-7.92, -0.116, -14.05], [-2.042, 1.264, -13.972], [-4.21, -5.576, -13.991], [-4.024, -1.34, -12.433], [-2.054, -2.912, -12.316], [-6.042, -2.812, -12.112], [-7.981, 4.217, -12.01], [-6.016, -8.567, -12.028], [-4.065, -7.056, -12.029], [-8.02, -7.158, -11.992], [-10.039, -2.716, -12.019], [-5.96, 2.742, -11.863], [-8.018, -1.328, -11.926], [-4.005, -0.1, -10.178], [-2.007, -4.224, -10.138], [-6.01, -4.208, -10.066], [-8.039, 5.674, -10.008], [-2.034, 1.382, -10.022], [-4.026, -5.645, -10.027], [-10.046, -4.246, -10.081], [-8.012, -5.642, -10.062], [-5.982, 1.342, -9.911], [-8.035, 0.042, -9.944], [-2.015, -2.848, -8.068], [-4.004, -1.416, -8.072], [-6.031, -8.514, -8.032], [-6.019, -2.825, -8.033], [-4.016, -7.094, -8.033], [-10.047, -2.854, -8.04], [-8.025, 4.237, -8.02], [-8.018, -7.065, -8.039], [-5.993, 2.85, -7.995], [-8.047, -1.433, -8.0], [-6.02, -4.257, -6.02], [-6.02, 1.419, -6.02], [-2.007, -4.257, -6.02], [-2.007, 1.419, -6.02], [-10.033, -4.257, -6.02], [-4.013, 0.0, -6.02], [-8.027, -5.676, -6.02], [0.0, 0.0, -6.02], [-4.013, -5.676, -6.02], [-8.027, 0.0, -6.02], [-4.013, -1.419, -4.013], [-8.027, -7.095, -4.013], [-8.027, 4.257, -4.013], [-4.013, -7.095, -4.013], [-8.027, -1.419, -4.013], [-6.02, -8.514, -4.013], [-6.02, -2.838, -4.013], [-10.033, -2.838, -4.013], [-2.007, -2.838, -4.013], [-6.02, 2.838, -4.013], [-2.007, 1.419, -2.007], [-6.02, -4.257, -2.007], [-10.033, -4.257, -2.007], [-2.007, -4.257, -2.007], [-6.02, 1.419, -2.007], [-4.013, -5.676, -2.007], [-4.013, 0.0, -2.007], [-8.027, 0.0, -2.007], [0.0, 0.0, -2.007], [-8.027, -5.676, -2.007], [-4.013, -7.095, 0.0], [-4.013, -1.419, 0.0], [-8.027, -1.419, 0.0], [-8.027, 4.257, 0.0], [-8.027, -7.095, 0.0], [-2.007, -2.838, 0.0], [-6.02, -8.514, 0.0], [-6.02, 2.838, 0.0], [-10.033, -2.838, 0.0], [-6.02, -2.838, 0.0], [-2.007, -4.257, 2.007], [-2.007, 1.419, 2.007], [-6.02, 1.419, 2.007], [-10.033, -4.257, 2.007], [-6.02, -4.257, 2.007], [0.0, 0.0, 2.007], [-4.013, -5.676, 2.007], [-8.027, -5.676, 2.007], [-8.027, 0.0, 2.007], [-4.013, 0.0, 2.007], [-8.027, 4.257, 4.013], [-4.013, -7.095, 4.013], [-8.027, -7.095, 4.013], [-8.027, -1.419, 4.013], [-4.013, -1.419, 4.013], [-10.033, -2.838, 4.013], [-2.007, -2.838, 4.013], [-6.02, -2.838, 4.013], [-6.02, 2.838, 4.013], [-6.02, -8.514, 4.013], [-10.033, -4.257, 6.02], [-2.007, -4.257, 6.02], [-6.02, -4.257, 6.02], [-6.02, 1.419, 6.02], [-2.007, 1.419, 6.02], [-8.027, 0.0, 6.02], [0.0, 0.0, 6.02], [-4.013, 0.0, 6.02], [-8.027, -5.676, 6.02], [-4.013, -5.676, 6.02], [-4.009, -1.424, 8.017], [-8.035, -7.102, 8.026], [-6.029, -2.832, 8.015], [-8.03, 4.254, 8.028], [-6.018, -8.508, 8.027], [-10.036, -2.836, 8.029], [-4.013, -7.082, 8.041], [-6.027, 2.824, 8.04], [-8.031, -1.407, 8.057], [-2.008, -2.85, 8.056], [-3.99, -0.001, 10.011], [-6.052, -4.255, 10.009], [-8.045, -5.694, 10.038], [-6.009, -9.915, 10.041], [-8.03, 5.67, 10.039], [-10.038, -4.25, 10.041], [-4.028, -5.654, 10.054], [-6.015, 1.397, 10.053], [-8.039, -0.002, 10.101], [-2.004, -4.256, 10.1], [-3.989, -1.483, 11.958], [-6.058, -2.772, 11.954], [-8.034, 4.21, 12.025], [-10.036, -2.793, 12.03], [-8.047, -7.115, 12.058], [-6.009, -8.496, 12.063], [-4.012, -7.049, 12.081], [-6.032, 2.791, 12.078], [-8.042, -1.338, 12.189], [-2.004, -2.916, 12.184], [-6.05, -4.153, 13.931], [-4.0, -0.104, 13.939], [-8.025, -5.592, 13.984], [-2.019, 1.331, 13.989], [-10.056, -4.232, 14.012], [-8.021, 5.64, 14.01], [-4.054, -5.595, 14.089], [-5.996, 1.343, 14.089], [-2.004, -4.18, 14.392], [-8.052, -0.066, 14.394], [-8.088, 4.118, 15.939], [-9.962, -2.73, 15.952], [-4.025, -1.419, 16.019], [-6.052, -2.842, 16.011], [-4.889, -6.77, 16.08], [-5.149, 2.494, 16.088], [-6.361, -8.951, 16.153], [-7.688, -6.688, 16.136], [-2.028, -2.996, 16.702], [-8.033, -1.242, 16.701], [-3.943, -8.699, 17.485], [-6.083, 4.444, 17.467], [-3.974, 0.702, 17.576], [-6.097, -4.97, 17.549], [-9.032, 0.721, 18.285], [-3.859, -3.961, 18.399], [-6.216, -0.29, 18.425], [-11.032, -4.974, 18.813], [-2.923, -1.352, 18.687], [-7.16, -2.92, 18.663], [-9.816, -2.023, 18.638], [-8.249, 3.444, 18.625], [-5.911, -9.729, 18.835], [-8.137, -5.921, 18.847], [-5.029, 2.584, 18.979], [-5.038, -6.839, 18.967], [-2.932, -5.834, 20.068], [-9.021, -3.922, 20.265], [-7.015, -7.804, 20.354], [-1.005, -0.359, 20.264], [-7.158, 1.594, 20.11], [-5.056, -2.161, 20.085], [-9.039, 0.646, 21.625], [-6.99, -3.079, 21.714], [-4.908, -6.875, 21.779], [-11.036, -4.961, 21.662], [-5.16, 2.623, 21.691], [-3.042, -1.329, 21.628], [-8.01, -5.832, 21.797], [-5.923, -9.744, 21.722], [-8.02, 3.476, 21.802], [-6.152, -0.297, 21.58], [-4.041, -4.06, 21.646], [-10.106, -2.058, 21.749], [-3.92, -8.744, 23.3], [-10.024, -6.79, 23.226], [-4.087, 0.649, 22.989], [-2.054, -3.21, 23.182], [-8.165, -1.218, 23.255], [-5.947, -5.042, 23.28]]}}, {"contact_face": "(110)", "contact_strains_percent": [-7.0, -7.0], "area_angstrom2": 45.6, "formula": "Au12Ga20Ge56", "electron_barrier_eV": 0.72, "hole_barrier_eV": -0.07, "interface_energy_J_per_m2": 0.37, "k_mesh": [4, 4, 1], "largest_force_eV_per_angstrom": 0.092, "relaxation_settled": true, "thickest_mixed_layer_angstrom": 0.0, "contact_atoms": 32, "contact_atoms_over_3.6_angstrom_from_the_semiconductors": 24, "structure_from_the_learned_potential": {"lattice_angstrom": [[4.013, 5.676, 0.0], [-4.013, 5.676, 0.0], [2.019, -0.362, 41.794]], "species": ["Ga", "Ga", "Au", "Au", "Ga", "Ga", "Au", "Au", "Ga", "Ga", "Ge", "Ge", "Ge", "Ge", "Ge", "Ge", "Ge", "Ge", "Ge", "Ge", "Ge", "Ge", "Ge", "Ge", "Ge", "Ge", "Ge", "Ge", "Ge", "Ge", "Ge", "Ge", "Ge", "Ge", "Ge", "Ge", "Ge", "Ge", "Ge", "Ge", "Ge", "Ge", "Ge", "Ge", "Ge", "Ge", "Ge", "Ge", "Ge", "Ge", "Ge", "Ge", "Ge", "Ge", "Ge", "Ge", "Ge", "Ge", "Ge", "Ge", "Ge", "Ge", "Ge", "Ge", "Ge", "Ge", "Ga", "Ga", "Au", "Au", "Ga", "Ga", "Au", "Au", "Ga", "Ga", "Ga", "Ga", "Au", "Au", "Ga", "Ga", "Ga", "Ga", "Au", "Au", "Ga", "Ga"], "cartesian_positions_angstrom": [[-0.02, 5.31, -18.543], [-0.019, 10.986, -18.543], [-2.024, 6.824, -18.38], [1.989, 6.824, -18.379], [-0.017, 8.36, -18.243], [-0.017, 2.684, -18.243], [-0.001, 9.94, -16.185], [-0.001, 4.264, -16.185], [-2.011, 8.296, -16.193], [2.002, 8.296, -16.193], [0.004, 11.308, -14.118], [0.004, 5.633, -14.118], [2.011, 7.053, -14.068], [-2.002, 7.053, -14.068], [0.004, 4.26, -12.075], [0.004, 9.935, -12.075], [2.01, 2.834, -12.083], [2.01, 8.509, -12.083], [0.003, 5.669, -10.054], [0.003, 11.346, -10.054], [-2.002, 7.1, -10.06], [2.01, 7.1, -10.059], [2.008, 2.834, -8.037], [2.009, 8.51, -8.037], [0.002, 4.261, -8.035], [0.002, 9.937, -8.036], [-2.007, 7.095, -6.02], [2.007, 7.095, -6.02], [-4.013, 5.676, -6.02], [0.0, 5.676, -6.02], [0.0, 9.932, -4.013], [0.0, 4.257, -4.013], [-2.007, 8.514, -4.013], [-2.007, 2.838, -4.013], [-2.007, 7.095, -2.007], [2.007, 7.095, -2.007], [-4.013, 5.676, -2.007], [0.0, 5.676, -2.007], [0.0, 9.932, 0.0], [0.0, 4.257, 0.0], [-2.007, 8.514, 0.0], [-2.007, 2.838, 0.0], [-2.007, 7.095, 2.007], [2.007, 7.095, 2.007], [-4.013, 5.676, 2.007], [0.0, 5.676, 2.007], [0.0, 9.932, 4.013], [0.0, 4.257, 4.013], [-2.007, 8.514, 4.013], [-2.007, 2.838, 4.013], [-2.007, 7.095, 6.02], [2.007, 7.095, 6.02], [-4.013, 5.676, 6.02], [0.0, 5.676, 6.02], [-0.002, 9.938, 8.036], [-0.002, 4.262, 8.036], [2.005, 8.506, 8.042], [2.004, 2.83, 8.042], [2.002, 7.096, 10.065], [-2.011, 7.096, 10.066], [-0.005, 5.669, 10.055], [-0.005, 11.345, 10.055], [-2.01, 2.875, 12.049], [2.003, 2.876, 12.049], [-0.003, 4.294, 12.095], [-0.003, 9.97, 12.095], [1.995, 7.308, 14.176], [-2.019, 7.308, 14.176], [-0.012, 5.664, 14.163], [-0.012, 11.34, 14.163], [-0.015, 1.552, 16.23], [-0.015, 7.227, 16.23], [1.99, 3.088, 16.367], [-2.023, 3.088, 16.367], [-0.018, 10.28, 16.514], [-0.018, 4.604, 16.514], [1.99, 4.567, 18.636], [-2.023, 4.567, 18.636], [-0.016, 0.451, 18.679], [-0.016, 6.127, 18.679], [1.99, 7.657, 18.84], [-2.023, 7.657, 18.84], [-0.013, 1.885, 20.935], [-0.014, 7.561, 20.935], [1.993, 3.412, 21.102], [-2.02, 3.412, 21.102], [-0.014, 4.974, 21.139], [-0.014, 10.649, 21.139]]}, "structure_relaxed_in_r2scan": {"lattice_angstrom": [[4.013, 5.676, 0.0], [-4.013, 5.676, 0.0], [2.0, -0.256, 41.847]], "species": ["Ga", "Ga", "Au", "Au", "Ga", "Ga", "Au", "Au", "Ga", "Ga", "Ge", "Ge", "Ge", "Ge", "Ge", "Ge", "Ge", "Ge", "Ge", "Ge", "Ge", "Ge", "Ge", "Ge", "Ge", "Ge", "Ge", "Ge", "Ge", "Ge", "Ge", "Ge", "Ge", "Ge", "Ge", "Ge", "Ge", "Ge", "Ge", "Ge", "Ge", "Ge", "Ge", "Ge", "Ge", "Ge", "Ge", "Ge", "Ge", "Ge", "Ge", "Ge", "Ge", "Ge", "Ge", "Ge", "Ge", "Ge", "Ge", "Ge", "Ge", "Ge", "Ge", "Ge", "Ge", "Ge", "Ga", "Ga", "Au", "Au", "Ga", "Ga", "Au", "Au", "Ga", "Ga", "Ga", "Ga", "Au", "Au", "Ga", "Ga", "Ga", "Ga", "Au", "Au", "Ga", "Ga"], "cartesian_positions_angstrom": [[-0.013, 5.239, -18.529], [-0.013, 10.915, -18.529], [-2.019, 6.765, -18.31], [1.994, 6.765, -18.31], [-0.012, 8.334, -18.135], [-0.012, 2.658, -18.136], [-0.007, 9.985, -16.141], [-0.007, 4.309, -16.141], [-2.014, 8.333, -16.163], [1.999, 8.333, -16.163], [-0.003, 11.327, -14.072], [-0.003, 5.652, -14.072], [2.004, 7.059, -14.033], [-2.009, 7.059, -14.033], [-0.0, 4.265, -12.042], [-0.0, 9.94, -12.042], [2.006, 2.863, -12.054], [2.006, 8.539, -12.054], [0.001, 5.684, -10.047], [0.001, 11.36, -10.047], [-2.006, 7.105, -10.058], [2.007, 7.105, -10.058], [2.007, 2.834, -8.037], [2.007, 8.51, -8.037], [0.001, 4.268, -8.036], [0.001, 9.943, -8.036], [-2.007, 7.095, -6.02], [2.007, 7.095, -6.02], [-4.013, 5.676, -6.02], [0.0, 5.676, -6.02], [0.0, 9.932, -4.013], [0.0, 4.257, -4.013], [-2.007, 8.514, -4.013], [-2.007, 2.838, -4.013], [-2.007, 7.095, -2.007], [2.007, 7.095, -2.007], [-4.013, 5.676, -2.007], [0.0, 5.676, -2.007], [0.0, 9.932, 0.0], [0.0, 4.257, 0.0], [-2.007, 8.514, 0.0], [-2.007, 2.838, 0.0], [-2.007, 7.095, 2.007], [2.007, 7.095, 2.007], [-4.013, 5.676, 2.007], [0.0, 5.676, 2.007], [0.0, 9.932, 4.013], [0.0, 4.257, 4.013], [-2.007, 8.514, 4.013], [-2.007, 2.838, 4.013], [-2.007, 7.095, 6.02], [2.007, 7.095, 6.02], [-4.013, 5.676, 6.02], [0.0, 5.676, 6.02], [-0.002, 9.926, 8.024], [-0.002, 4.25, 8.024], [2.004, 8.504, 8.036], [2.004, 2.828, 8.036], [2.003, 7.067, 10.032], [-2.011, 7.067, 10.032], [-0.004, 5.666, 10.019], [-0.004, 11.342, 10.019], [-2.011, 2.866, 12.012], [2.002, 2.866, 12.012], [-0.004, 4.274, 12.044], [-0.004, 9.949, 12.044], [1.998, 7.268, 14.142], [-2.015, 7.268, 14.142], [-0.008, 5.618, 14.108], [-0.008, 11.294, 14.108], [-0.013, 1.555, 16.128], [-0.013, 7.231, 16.128], [1.994, 3.118, 16.305], [-2.02, 3.118, 16.305], [-0.013, 10.321, 16.477], [-0.013, 4.645, 16.477], [1.991, 4.605, 18.689], [-2.022, 4.605, 18.689], [-0.016, 0.506, 18.622], [-0.016, 6.182, 18.622], [1.991, 7.717, 18.845], [-2.022, 7.717, 18.845], [-0.016, 1.873, 20.973], [-0.016, 7.549, 20.973], [1.992, 3.41, 21.199], [-2.022, 3.41, 21.199], [-0.015, 4.987, 21.122], [-0.015, 10.663, 21.122]]}}], "notes_on_the_results": {"notes": ["at hole barriers under 0.02 eV the Fermi level is inside r²SCAN's own valence band, whose holes may hold the barrier up", "the search could add or remove atoms at the chemical potentials given, as if from a reservoir, and the interface energy includes what that gained; had the two crystals been their only source, with pure elements left over, the same cells would give 0.63 J/m², or less if those elements reacted in turn"]}, "run_times": ["structure search with the learned potential PET-MAD, 4 runs (88 to 217 atoms): 264 to 1,264 s each on 16 vCPUs (AMD EPYC, Intel Xeon).", "r²SCAN relaxation in our DFT code (217 atoms): 410 s on 60 vCPUs (Intel Xeon).", "r²SCAN single point in our DFT code (217 atoms): 482 s on 60 vCPUs (AMD EPYC).", "r²SCAN relaxation in our DFT code (88 atoms): 55 s on 16 vCPUs (AMD EPYC).", "r²SCAN single point in our DFT code (88 atoms): 121 s on 16 vCPUs (Intel Xeon)."]}